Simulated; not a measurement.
{"formula": "HfCrGe", "space_group": "P-62m", "property": "orbital make-up of the electronic states", "method": {"name": "r²SCAN, with Löwdin's projections of the states", "program": "our DFT code", "known_error": "In our tests on 61 crystals, our DFT code and VASP agreed within 0.05 eV on a centre and 1 point on a share nine times in ten, but another choice of orbitals often changes a share by 10 to 60% of itself, and typically moves a centre by 0.1 eV, or by 0.3 for an early metal's d and 0.7 for a metal's p."}, "notes": ["Our DFT code projects the states on free atoms' orbitals, made orthogonal by Löwdin's method, and our own script averages over energy, so counts and shares are approximate.", "A shell's centre is the mean energy of the middle 80% of its filled states, over all its element's atoms, and its marks are the means around their 10% and 90% points. Its count includes its share of the bonds, so a formally empty shell has one too.", "Energies are from the Fermi level, and states are counted down to −17 eV. A shell may have gaps between its marks, so its centre is a mean and needn't be a level. Weight in a distant band can pull a mark far out, and the centre too.", "Densities of states are of both spins, and are converged to about 5%, except beside narrow peaks and in dips. Those at the Fermi level are averaged over about 0.1 eV, so beside a steep edge they take in its tail.", "The rest of the states lies in shells that aren't named, such as most elements' outer s, or in no orbital, as between the atoms. Most metals' empty p shells aren't projected on, so their neighbours' counts and shares take in part of that weight.", "These states are calculated without spin–orbit coupling, which would split Hf 5d.", "The remaining notes are on the crystal's structure and ground state.", "r²SCAN puts the magnetic metals Cr, Fe and Co too low in energy beside many of their compounds, so one that has been made can seem unstable, most of all where that element is among its competing phases.", "r²SCAN can give a metal moments that are too large, or that the real one lacks, and can choose the wrong order."], "caution": "The crystal's structure or ground state is in some doubt; see the notes after the results.", "structure": {"cell": {"a": 6.774, "c": 3.711}, "sites": [["Hf", "3f", 0.4104, 0, 0], ["Cr", "3g", 0.7555, 0, 0.5], ["Ge", "1a", 0, 0, 0], ["Ge", "2d", "1/3", "2/3", 0.5]], "relaxed_in": "r²SCAN", "starting_structure": "a calculated one from the Alexandria database"}, "values": {"filled_shells": {"Hf 5d": {"electrons_per_atom": 3.1, "centre_eV": -2.33, "lower_mark_eV": -6.7, "upper_mark_eV": -0.5}, "Cr 3d": {"electrons_per_atom": 5.1, "centre_eV": -1.82, "lower_mark_eV": -4.0, "upper_mark_eV": -0.5}, "Ge 4s": {"electrons_per_atom": 1.3, "centre_eV": -9.52, "lower_mark_eV": -10.5, "upper_mark_eV": -6.5}, "Ge 4p": {"electrons_per_atom": 3.1, "centre_eV": -3.41, "lower_mark_eV": -5.4, "upper_mark_eV": -1.5}}, "states_at_the_fermi_level_per_eV_per_atom": 0.45, "mean_states_per_eV_per_atom_in_ranges_from_the_fermi_level": {"−1.5 to 0 eV": 0.88, "−0.3 to 0 eV": 0.5, "0 to 0.3 eV": 0.41, "0 to 1.5 eV": 0.61}, "shares_at_the_fermi_level_percent": {"Cr 3d": 52, "Hf 5d": 34, "Ge 4p": 8, "Ge 4s": 1, "the rest": 5}, "states_at_the_fermi_level_per_eV_per_atom_of_its_element": {"Hf 5d": 0.46, "Cr 3d": 0.7, "Ge 4s": 0.014, "Ge 4p": 0.11}}, "ground_state": {"method": "r²SCAN", "program": "our DFT code", "energy_above_hull_meV_per_atom": 40, "magnetic_order": "ferromagnetic"}, "notes_on_the_results": {"notes": ["Within 1.5 eV of the Fermi level the density of states, per eV and atom and averaged over about 0.1 eV, is highest (1.44) at −1.25 eV. It stays above half of that from −2.33 to −0.78 eV, which reaches beyond those 1.5 eV. Within 1.5 eV of the Fermi level it is lowest (0.39) at +0.30 eV.", "The remaining notes are on the crystal's structure and ground state.", "The crystal lies 40 meV per atom above another structure of this formula, one from our own calculations in space group I4/mmm."]}, "run_times": {"this_property": ["Our DFT code, r²SCAN single point with density of states (9 atoms, 360 k-points, 2,178-point k-mesh for the density of states, spin-polarised): 68 s on 16 vCPUs (AMD EPYC)."]}}